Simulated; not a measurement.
{"conductor": "IrAl (CsCl type)", "space_group": "Pm-3m (221)", "shape": "a free-standing wire along [100]", "atoms_in_the_bare_cut's_repeat": "Al30Ir30", "nominal_diameter_nm_at_r²SCAN's_lattice": 1.85, "series": ["The wires of IrAl (CsCl type) along [100]"], "about": "The ballistic conductance counts the channels that are open along the current, with the atoms at rest. It's the most that this perfect periodic structure could pass, with ideal contacts, and isn't a resistivity: a real line conducts far less once it's longer than a mean free path, and roughness can scatter its surface's states most.", "method": "Plane-wave PAW DFT in VASP, in r²SCAN, PBEsol, RPBE and PBEsol+SOC, at 450 eV, with the datasets Al and Ir, about 11 Å of vacuum and no dipole correction. The structure is r²SCAN's, and in PBEsol and RPBE it's scaled evenly to that method's own bulk volume, without being relaxed again. PBEsol+SOC adds spin–orbit coupling to PBEsol's converged potential, without further self-consistency. The self-consistent run, which gives the work function, has a Gaussian smearing of 0.06 eV, and k-points that span 60 Å or more. In its fixed potential we took the bands and their slopes at 63 k-points in r²SCAN, on a mesh that is 3 times as fine near the Fermi level. Our own script then continued each level linearly across its cell of that mesh, found the chemical potential at 300 K, and averaged the number of open channels over the electrons' energies. The bulk's values are calculated likewise, along the same direction. The nominal diameter and cross-section are those of a cylinder that holds the conductor's atoms at the bulk's mean volume for an atom. The excess energy is at 0 K, over as much of the bulk crystal as its atoms make. 1 fΩ m² is 10⁻¹⁵ Ω m², and one quantum is 77.5 µS.", "structure_found_by": "Of the round cuts of about this diameter through the crystal, we took the one that breaks the fewest bonds for its girth and keeps near the formula, by a count of bonds and not by DFT. It keeps r²SCAN's bulk lattice along its axis, in the shortest repeat. PBEsol relaxed all its atoms, both as cut and from a shaken start with no symmetry. The shaken one ended no lower, to within 15 meV, so r²SCAN then relaxed the other. Longer repeats and other packings weren't searched, so it needn't be the lowest form, and a real wire might reconstruct or break up. r²SCAN's relaxation has 0.1 eV of smearing, and k-points that span 40 Å or more. With those it also tried a start with parallel moments and one with mixed signs. No moment of 0.1 μB stayed that lowers the cell by 3 meV, so the final runs start with no spin.", "tests": "Our sums gave free electrons' exact conductance within 1% in one, two and three dimensions, but they can miscount at a node or a small gap, usually upwards, unless the mesh there is very fine. Several metals' bulk conductances are within about 1% of those that a second code, our DFT code, gave by another method, and CoSi's and CuAl2's within 3%. A finer mesh moved most tested bulks' by at most about 1%. In six wires, of Cu, Ru, Mo, NiAl, CoSi and NbAs, a cutoff of 600 eV, 5 Å more vacuum or denser k-points in the self-consistent run moved r²SCAN's conductance by at most 1.3%, its excess energy by 0.2% and its work function by 0.09 eV (2%). Two other settings matter more. ", "lab_check": "The conductance hasn't been checked against measurements. The work functions missed our check, on 24 clean faces of ten elements, in films of 1.5 nm or more, against Derry, Kern and Worth's recommended values (as arXiv:1902.07811 quotes them). On average r²SCAN's were 0.28 eV (5.9%) off, PBEsol's 0.20 eV (4.2%) and RPBE's 0.41 eV (8.7%), mostly too low, where our mark was 5%. Their changes between faces were 38 to 43% off, against a mark of 35%, though about 89% had the right sign.", "results": {"r²SCAN": {"ballistic_conductance_along": {"[100]": {"in_quanta_of_2e2_over_h": 21.6, "per_area_of_the_cross_section_per_fOhm_m2": 0.621, "the_bulk's_per_fOhm_m2": 0.322, "over_the_bulk's": 1.93, "quanta_with_the_chemical_potential_shifted_by_eV": {"-0.2": 23.1, "-0.1": 21.3, "+0.1": 21.4, "+0.2": 20.1}, "conductivity_over_the_bulk's_if_all_states_had_one_lifetime": 1.58}}, "density_of_states_at_the_chemical_potential_per_eV_and_atom_of_the_conductor": 0.333, "the_bulk's_density_of_states": 0.181, "work_function_eV": 4.38, "excess_energy_eV_per_atom": 0.449, "excess_energy_per_nominal_surface_J_m2": 2.48}, "PBEsol": {"lengths_scaled_by": 0.9989, "ballistic_conductance_along": {"[100]": {"in_quanta_of_2e2_over_h": 21.9, "per_area_of_the_cross_section_per_fOhm_m2": 0.634, "the_bulk's_per_fOhm_m2": 0.343, "over_the_bulk's": 1.85, "quanta_with_the_chemical_potential_shifted_by_eV": {"-0.2": 23.7, "-0.1": 22.1, "+0.1": 21.1, "+0.2": 19.6}, "conductivity_over_the_bulk's_if_all_states_had_one_lifetime": 1.48}}, "density_of_states_at_the_chemical_potential_per_eV_and_atom_of_the_conductor": 0.346, "the_bulk's_density_of_states": 0.194, "work_function_eV": 4.48, "excess_energy_eV_per_atom": 0.462, "excess_energy_per_nominal_surface_J_m2": 2.55}, "RPBE": {"lengths_scaled_by": 1.0122, "ballistic_conductance_along": {"[100]": {"in_quanta_of_2e2_over_h": 21.5, "per_area_of_the_cross_section_per_fOhm_m2": 0.604, "the_bulk's_per_fOhm_m2": 0.345, "over_the_bulk's": 1.75, "quanta_with_the_chemical_potential_shifted_by_eV": {"-0.2": 23.8, "-0.1": 22.2, "+0.1": 20.8, "+0.2": 19.4}, "conductivity_over_the_bulk's_if_all_states_had_one_lifetime": 1.4}}, "density_of_states_at_the_chemical_potential_per_eV_and_atom_of_the_conductor": 0.357, "the_bulk's_density_of_states": 0.21, "work_function_eV": 4.29, "excess_energy_eV_per_atom": 0.381, "excess_energy_per_nominal_surface_J_m2": 2.05}, "PBEsol+SOC": {"lengths_scaled_by": 0.9989, "ballistic_conductance_along": {"[100]": {"in_quanta_of_2e2_over_h": 21.3, "per_area_of_the_cross_section_per_fOhm_m2": 0.614, "the_bulk's_per_fOhm_m2": 0.326, "over_the_bulk's": 1.88, "quanta_with_the_chemical_potential_shifted_by_eV": {"-0.2": 24.0, "-0.1": 22.2, "+0.1": 21.0, "+0.2": 19.2}, "conductivity_over_the_bulk's_if_all_states_had_one_lifetime": 1.44}}, "density_of_states_at_the_chemical_potential_per_eV_and_atom_of_the_conductor": 0.328, "the_bulk's_density_of_states": 0.198}}, "agreement_on_the_conductance_per_area": {"[100]": {"range_across_methods_as_percent_of_their_mean": 5, "it_is": "above the bulk's in every method"}}, "inside_the_wire": {"about": "In r²SCAN. The shares of the conductance along [100] weigh each state by its projections on the atoms' spheres, which favour d orbitals.", "a_bond_joins_atoms_of_the_ideal_cut_within_A": 3.11, "percent_of_the_bulk's_bonds_lost": 14, "mean_change_in_a_bond's_length_percent": -0.3, "widest_distance_across_between_nuclei_A": 17.8, "percent_of_atoms_that_lost_a_bond": 47, "percent_of_the_conductance_on_those": 61}, "structure_in_r²SCAN": {"repeat_A": [[2.994, 0.0, 0.0]], "currents'_directions": {"[100]": [1.0, 0.0, 0.0]}, "atoms_A": [["Ir", 0.0, 7.3, 11.143], ["Al", 1.497, 8.793, 12.644], ["Al", 1.497, 5.807, 12.644], ["Ir", 0.0, 7.3, 14.145], ["Al", 1.497, 8.801, 9.641], ["Al", 1.497, 5.799, 9.641], ["Ir", 0.0, 10.27, 11.157], ["Ir", 0.0, 4.33, 11.157], ["Ir", 0.0, 10.27, 14.131], ["Ir", 0.0, 4.33, 14.131], ["Al", 1.497, 8.801, 15.647], ["Al", 1.497, 5.799, 15.647], ["Ir", 0.0, 7.3, 8.13], ["Al", 1.497, 11.788, 12.644], ["Al", 1.497, 2.812, 12.644], ["Ir", 0.0, 7.3, 17.158], ["Ir", 0.0, 10.265, 8.201], ["Ir", 0.0, 4.335, 8.201], ["Al", 1.497, 11.8, 9.645], ["Al", 1.497, 2.8, 9.645], ["Al", 1.497, 11.8, 15.643], ["Al", 1.497, 2.8, 15.642], ["Ir", 0.0, 10.265, 17.087], ["Ir", 0.0, 4.335, 17.087], ["Al", 1.497, 8.824, 6.661], ["Al", 1.497, 5.776, 6.661], ["Ir", 0.0, 13.213, 11.174], ["Ir", 0.0, 1.387, 11.174], ["Ir", 0.0, 13.213, 14.114], ["Ir", 0.0, 1.387, 14.114], ["Al", 1.497, 8.824, 18.627], ["Al", 1.497, 5.776, 18.627], ["Ir", 0.0, 7.3, 5.066], ["Al", 1.497, 11.977, 6.572], ["Al", 1.497, 2.623, 6.572], ["Ir", 0.0, 13.207, 8.216], ["Ir", 0.0, 1.393, 8.216], ["Al", 1.497, 14.83, 12.644], ["Al", 1.497, -0.23, 12.644], ["Ir", 0.0, 13.207, 17.072], ["Ir", 0.0, 1.393, 17.072], ["Al", 1.497, 11.977, 18.716], ["Al", 1.497, 2.623, 18.716], ["Ir", 0.0, 7.3, 20.222], ["Ir", 0.0, 10.348, 5.317], ["Ir", 0.0, 4.252, 5.317], ["Al", 1.497, 14.786, 9.533], ["Al", 1.497, -0.186, 9.533], ["Al", 1.497, 14.786, 15.755], ["Al", 1.497, -0.186, 15.755], ["Ir", 0.0, 10.348, 19.971], ["Ir", 0.0, 4.252, 19.971], ["Al", 1.497, 8.997, 3.895], ["Al", 1.497, 5.603, 3.895], ["Ir", 0.0, 16.018, 11.051], ["Ir", 0.0, -1.418, 11.051], ["Ir", 0.0, 16.018, 14.237], ["Ir", 0.0, -1.418, 14.237], ["Al", 1.497, 8.997, 21.393], ["Al", 1.497, 5.603, 21.393]]}, "run_times": ["r²SCAN relaxation of a bulk crystal, in VASP, 2 runs (2 atoms): 14 to 30 s each on 16 vCPUs (AMD EPYC, Intel Xeon).", "r²SCAN bands of a bulk crystal, in VASP (2 atoms): 259 s on 16 vCPUs (AMD EPYC).", "PBEsol relaxation of a bulk crystal, in VASP, 2 runs (2 atoms): 6 to 9 s each on 16 vCPUs (AMD EPYC, Intel Xeon).", "PBEsol bands of a bulk crystal, in VASP (2 atoms): 107 s on 16 vCPUs (AMD EPYC).", "RPBE relaxation of a bulk crystal, in VASP, 2 runs (2 atoms): 5 to 11 s each on 16 vCPUs (Intel Xeon).", "RPBE bands of a bulk crystal, in VASP (2 atoms): 81 s on 16 vCPUs (AMD EPYC).", "PBEsol bands with spin–orbit coupling of a bulk crystal, in VASP (2 atoms): 202 s on 16 vCPUs (Intel Xeon).", "PBEsol relaxation of a wire, in VASP, 2 runs (60 atoms): 2,623 to 3,575 s each on 32 vCPUs (AMD EPYC).", "r²SCAN relaxation of a wire, in VASP (60 atoms): 2,393 s on 32 vCPUs (AMD EPYC).", "r²SCAN single point of a wire, in VASP, 2 runs (60 atoms): 3,808 to 4,981 s each on 32 vCPUs (AMD EPYC, Intel Xeon).", "r²SCAN bands of a wire, in VASP (60 atoms): 10,810 s on 32 vCPUs (AMD EPYC).", "r²SCAN single point of a bulk crystal, in VASP (2 atoms): 49 s on 16 vCPUs (Intel Xeon).", "PBEsol bands of a wire, in VASP (60 atoms): 5,030 s on 32 vCPUs (Intel Xeon).", "PBEsol single point of a bulk crystal, in VASP (2 atoms): 24 s on 16 vCPUs (Intel Xeon).", "RPBE bands of a wire, in VASP (60 atoms): 6,403 s on 32 vCPUs (AMD EPYC).", "RPBE single point of a bulk crystal, in VASP (2 atoms): 24 s on 16 vCPUs (Intel Xeon).", "PBEsol bands with spin–orbit coupling of a wire, in VASP (60 atoms): 20,675 s on 32 vCPUs (AMD EPYC)."]}